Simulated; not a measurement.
{"formula": "Ca2VPt7P3", "space_group": "I-4m2", "property": "relaxed structure and formation energy", "method": {"name": "r²SCAN", "program": "our DFT code", "known_error": "On magnetic metals in our tests, it missed measured formation enthalpies by 0.08 eV per atom and volumes by 2% on average. Its competing phases and elements may have used any of our builds. Put on one zero, their energies agreed within 0.13 meV per atom in nine of ten, but about one magnetic run in fifty ended in another state."}, "notes": ["A learned potential took the relaxation's first steps, and DFT finished it. No distortion of lower symmetry was looked for, except any that an order of spins or orbitals brings, so the crystal may be unstable against one.", "The values with spin–orbit coupling rest on a further run, with no atom moved and the spins started along c. All the others leave it out. In our tests on six compounds, our DFT code and VASP differed by 0.01 eV per atom on average in the coupling's effect on the formation energy.", "The hull is built from a list of measured and predicted phases of these elements, in the same method. Most of those were relaxed by a learned potential and then loosely by DFT, which in a few left the potential's cell as it was.", "In our tests the cohesive energies of 22 transition metals missed by 0.4 eV per atom on average, and a compound carries its elements' errors in proportion.", "The states at the Fermi level are averaged over about 0.1 eV.", "A label such as Pt1 counts that element's sites, in the structure's order.", "Our list of phases has no other structure of this formula, so none was compared.", "r²SCAN can give a metal moments that are too large, or that the real one lacks, and can choose the wrong order."], "caution": "Some of these results are doubtful; see the notes after them.", "structure": {"cell": {"a": 4.014, "c": 27.028}, "sites": [["Ca", "4e", 0, 0, 0.1665], ["V", "2a", 0, 0, 0], ["Pt", "2b", 0, 0, 0.5], ["Pt", "4e", 0, 0, 0.2933], ["Pt", "4f", 0, 0.5, 0.0714], ["Pt", "4f", 0, 0.5, 0.5729], ["P", "2c", 0, 0.5, 0.25], ["P", "4e", 0, 0, 0.3778]], "relaxed_in": "r²SCAN", "before_relaxation": {"source": "a calculated one, made by putting other elements into a structure from the Materials Project or the Crystallography Open Database and relaxing it with the learned potential PET-OMat", "space_group": "I-4m2", "cell": {"a": 4.039, "c": 27.22}, "sites": [["Ca", "4e", 0, 0, 0.1671], ["V", "2a", 0, 0, 0], ["Pt", "2b", 0, 0, 0.5], ["Pt", "4e", 0, 0, 0.2933], ["Pt", "4f", 0, 0.5, 0.0718], ["Pt", "4f", 0, 0.5, 0.5723], ["P", "2c", 0, 0.5, 0.25], ["P", "4e", 0, 0, 0.3782]]}}, "values": {"formation_energy_eV_per_atom": -0.94, "energy_above_hull_meV_per_atom": 0, "cohesive_energy_eV_per_atom": 5.46, "band_gap_eV": 0.0, "states_at_fermi_level_per_eV_per_atom": 0.39, "unenhanced_sommerfeld_coefficient_mJ_per_K2_per_mol_of_atoms": 0.93, "density_g_per_cm3": 12.12, "volume_Å3_per_atom": 16.75, "magnetic_order": "antiferromagnetic", "kind_of_order_is_decided_in_this_method": false, "net_moment_μB_per_formula_unit": 0.0, "formation_energy_with_spin_orbit_eV_per_atom": -0.913, "band_gap_with_spin_orbit_eV": 0.0, "states_at_fermi_level_with_spin_orbit_per_eV_per_atom": 0.4, "dimensions_of_bonding": 3, "is_polar": false, "nearest_neighbours_Å": {"Pt–P": 2.28, "Pt–Pt": 2.79, "V–Pt": 2.79, "Ca–P": 3.02}, "neighbours": {"Ca": "6 P (2 at 3.02 and 4 at 3.08 Å) and 4 Pt at 3.04 Å [CaP₆ trigonal prism]", "V": "12 Pt (4 at 2.79, 4 at 2.81 and 4 at 2.84 Å) [cuboctahedron]", "Pt1": "8 Pt (4 at 2.79 and 4 at 2.81 Å) and 4 V at 2.84 Å [cuboctahedron]", "Pt2": "3 P (1 at 2.28 and 2 at 2.32 Å) [PtP₃ trigonal plane]", "Pt3 and Pt4": "2 P at 2.41 to 2.43 Å (111 to 113° apart), 2 V at 2.79 to 2.81 Å and 6 Pt at 2.79 to 2.84 Å", "P1": "4 Pt at 2.32 Å and 4 Ca at 3.02 Å", "P2": "5 Pt (1 at 2.28, 2 at 2.41 and 2 at 2.43 Å) and 4 Ca at 3.08 Å"}, "lowest_mixture_of_other_formulas": [{"formula": "CaPt3P", "space_group": "P4/nmm", "share_of_atoms": 0.725, "formation_energy_eV_per_atom": -0.967, "structure_is_by_analogy": true}, {"formula": "VPt2", "space_group": "Immm", "share_of_atoms": 0.102, "formation_energy_eV_per_atom": -0.615, "structure_is_from": "the Materials Project"}, {"formula": "CaPt4P6", "space_group": "C2/c", "share_of_atoms": 0.098, "formation_energy_eV_per_atom": -0.937, "structure_is_by_analogy": true}, {"formula": "V4P3", "space_group": "Cmcm", "share_of_atoms": 0.075, "formation_energy_eV_per_atom": -0.933, "structure_is_from": "the Materials Project"}], "energy_above_that_mixture_meV_per_atom": -14}, "notes_on_the_results": {"notes": ["Through its 6 P, Ca shares faces with 2 Ca, edges with 2 Ca and 9 Pt, and corners with 8 Ca (Ca–P–Ca 124 to 134°) and 10 Pt. Through its 3 P, Pt2 shares edges with 5 Ca, and corners with 2 Ca and 10 Pt (Pt–P–Pt 105 to 124°). Through their 2 P, Pt3 and Pt4 each share edges with 2 Ca, and corners with 4 Ca and 8 Pt (Pt–P–Pt 72 to 124°). That count leaves out V.", "The formation energy is relative to fcc Ca, bcc V, fcc Pt and black P (measured enthalpies usually start from red P or else from white P, which lies higher).", "The magnetic order is undecided, since the lowest states are too close to rank with confidence."]}, "run_times": {"relaxation_and_ground_state": ["The learned potential PET-OMat, first guess at the structure, which DFT may not use (13 atoms): 9 s on 4 vCPUs (Intel Xeon).", "Our DFT code, r²SCAN single point, 4 runs (13 atoms): from 21 s (144 k-points, spin-polarised, light settings) to 26 s (144 k-points, light settings) on 4 vCPUs, summing to 94 s.", "Our DFT code, r²SCAN single point, 7 runs (spin-polarised): from 13 s (13 atoms, 576 k-points, light settings) to 2.8 min (52 atoms, 144 k-points, light settings) on 16 vCPUs (AMD EPYC), summing to 6.1 min.", "Our DFT code, r²SCAN relaxation (13 atoms, 243 k-points, spin-polarised, 5 steps): 20 s on 16 vCPUs (AMD EPYC).", "Our DFT code, r²SCAN single point with band energies (26 atoms, 200 k-points, bands at 70 k-points, spin-polarised): 93 s on 16 vCPUs (AMD EPYC).", "Our DFT code, r²SCAN single point with density of states (26 atoms, 50 k-points, 400-point k-mesh for the density of states, spin-polarised): 70 s on 16 vCPUs (AMD EPYC).", "Our DFT code, r²SCAN+SOC single point with density of states (26 atoms, 50 k-points, 400-point k-mesh for the density of states): 1.9 min on 16 vCPUs (AMD EPYC).", "Together these used 3.1 vCPU-hours."]}}